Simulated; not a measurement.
{"formula": "BaMnSi2S6", "space_group": "C2/c", "property": "lattice thermal conductivity", "of": {"temperature_K": 600}, "method": {"name": "the phonons' Boltzmann equation with three-phonon, four-phonon and isotope scattering but none by spins, and wave-like tunnelling between branches, on forces from r²SCAN", "program": "The DFT code, phono3py 4.13 and FourPhonon 1.3, with our own scripts for the force constants", "known_error": "In our test of r²SCAN near 300 K on 7 crystals with such strongly damped phonons, it was typically a factor of 1.4 from the measured value, and mostly too low. None of those was a metal or a magnet, or held hydrogen."}, "notes": ["The crystal is taken as perfectly ordered, and any mixing of its elements on one kind of site, as in a solid solution, would usually lower the conductivity, and greatly if their masses differ widely.", "The conductivity is a mean over directions, for the perfect lattice as it is at 0 K, whether or not that survives to this temperature.", "The force constants were fitted to the forces in 36 randomly displaced supercells, with Born charges found by perturbation theory with PBEsol+U, on the crystal as relaxed in that, with a U of 3.9 eV on Mn.", "The forces are those of the antiferromagnetic state that was calculated, at 0 K. Heat that the spins carry is left out, and so is their scattering of phonons. That scattering would lower the lattice's part, above all where the spins are disordered. In our test at 300 K, MnF₂, MnO and MnTe, and NiO and Fe₂O₃ with a U, came out at 0.7 to 1.4 times their measured conductivities, but Cr₂O₃ at 3.4 times.", "The strongest bonds set the cubic forces' share, which says little of a loosely held atom.", "The carriers' medians are weighted by the heat that each mode carries, and that of the free path needn't be the product of the other two. These medians follow whichever modes still carry the heat, so more scattering can raise them.", "Branches are counted from the lowest at each wavevector.", "The phonons' mesh has 350 wavevectors, and a listed mode's share of the heat is that of all its equivalent wavevectors together. The modes nearest Γ also stand for the longer waves that the mesh misses, so their shares, and those of the lowest frequencies, depend on the mesh. The four-phonon rates are sampled at random, so the lifetime and share of a mode that is scattered mostly that way can be far off.", "Tunnelling between branches is in the conductivity, and is left out of the shares of the heat and of the medians.", "The heat capacity and the diffusivity too are the vibrations' alone.", "Wavevectors q are in the reciprocal axes of the conventional cell.", "The remaining notes are on the crystal's structure and ground state.", "r²SCAN can choose the wrong magnetic order, or give one to a crystal that really has none."], "caution": "Some of these results are doubtful; see the notes after them.", "structure": {"cell": {"a": 12.43, "b": 11.466, "c": 6.672, "beta": 107.33}, "sites": [["Ba", "4e", 0, 0.1928, 0.25], ["Mn", "4e", 0, 0.607, 0.25], ["Si", "8f", 0.2181, 0.0903, 0.7738], ["S", "8f", 0.1071, 0.4285, 0.1364], ["S", "8f", 0.1383, 0.0276, 0.0062], ["S", "8f", 0.1583, 0.2586, 0.696]], "relaxed_in": "r²SCAN", "starting_structure": "a calculated one from the Alexandria database"}, "values": {"conductivity_W_per_m_K": 0.84, "conductivity_by_axis_W_per_m_K": {"a": 0.77, "b": 0.64, "c": 1.1}, "isotopically_pure_conductivity_W_per_m_K": 0.84, "conductivity_in_100_nm_grains_W_per_m_K": 0.76, "conductivity_by_axis_within_one_100_nm_grain_W_per_m_K": {"a": 0.68, "b": 0.58, "c": 1.0}, "frequency_below_which_heat_is_carried_in_100_nm_grains_cm-1": {"50%": 51, "90%": 421}, "percent_of_heat_by_the_lowest_three_branches_in_100_nm_grains": 43, "lattice_thermal_diffusivity_mm2_per_s": 0.48, "isochoric_heat_capacity_MJ_per_m3_K": 1.76, "heat_carriers": {"median_free_path_nm": 6.4, "median_speed_km_per_s": 2.3, "median_lifetime_ps": 3.2, "percent_of_heat_capacity_that_carries_half_the_heat": 0.64}, "frequency_below_which_heat_is_carried_cm-1": {"50%": 48, "90%": 412}, "percent_of_heat_by_frequency_cm-1": {"0 to 100": 73, "100 to 200": 8, "200 to 300": 3, "300 to 400": 5, "400 to 500": 6, "500 to 600": 4, "over 600": 1}, "percent_of_heat_by_branch": {"1": 11, "2": 19, "3": 17, "4": 8, "5": 13, "6": 1, "7 to 60": 31}, "modes_that_carry_the_most_heat": [{"branch": 5, "at": "q = (0, 1/5, 1/7)", "equivalent_wavevectors": 4, "frequency_cm-1": 49, "speed_km_per_s": 4.4, "lifetime_ps": 6.4, "percent_of_heat": 3.8}, {"branch": 3, "at": "q = (0, 1/5, 0)", "equivalent_wavevectors": 2, "frequency_cm-1": 28, "speed_km_per_s": 4.7, "lifetime_ps": 10, "percent_of_heat": 3.7}, {"branch": 3, "at": "q = (1/5, 0, 0)", "equivalent_wavevectors": 2, "frequency_cm-1": 29, "speed_km_per_s": 4.7, "lifetime_ps": 11, "percent_of_heat": 3.6}, {"branch": 2, "at": "q = (1/5, 0, 0)", "equivalent_wavevectors": 2, "frequency_cm-1": 17, "speed_km_per_s": 3.0, "lifetime_ps": 23, "percent_of_heat": 3.1}, {"branch": 2, "at": "q = (0, 0, 1/7)", "equivalent_wavevectors": 2, "frequency_cm-1": 23, "speed_km_per_s": 2.8, "lifetime_ps": 18, "percent_of_heat": 2.8}, {"branch": 4, "at": "q = (1/5, 0, −1/7)", "equivalent_wavevectors": 2, "frequency_cm-1": 39, "speed_km_per_s": 4.4, "lifetime_ps": 6.9, "percent_of_heat": 2.6}, {"branch": 5, "at": "q = (0, 0, 1/7)", "equivalent_wavevectors": 2, "frequency_cm-1": 39, "speed_km_per_s": 4.3, "lifetime_ps": 6.8, "percent_of_heat": 2.5}, {"branch": 2, "at": "q = (1/5, 1/5, 0)", "equivalent_wavevectors": 4, "frequency_cm-1": 23, "speed_km_per_s": 2.8, "lifetime_ps": 9.2, "percent_of_heat": 2.0}], "heat_capacity_weighted_anharmonic_linewidth_percent_of_frequency": 6.8, "cubic_forces_at_classical_thermal_displacements_percent_of_harmonic": 25, "four_phonon_percent_of_heat_carrying_phonons_scattering": 18, "tunnelling_percent_of_conductivity": 35}, "ground_state": {"method": "r²SCAN", "program": "dft", "energy_above_hull_meV_per_atom": 73, "magnetic_order": "antiferromagnetic"}, "notes_on_the_results": {"notes": ["The conductivity would be 16% higher without four-phonon scattering, and unchanged in the relaxation-time approximation.", "Our own correction for the longest sound waves, which phono3py's mesh samples poorly, gives 11% of the conductivity.", "The grains' walls are taken to scatter every phonon. The conductivity in grains includes 0.29 W/(m K) of tunnelling, which was calculated again with the walls' scattering added to the modes' widths. The values by axis within one grain include tunnelling.", "Tunnelling isn't calculated again for the mean values without four-phonon scattering and with one isotope of each element, but is held at 0.29 W/(m K).", "By the fitted force constants, the lowest optical mode at Γ is 37 cm⁻¹, moving the atoms mostly along a, with 85% of its kinetic energy on Ba and 12% on S; and the lowest mode of the waves that double the cell, at q = (1/2, 1/2, 0), is 32 cm⁻¹, with 76% of its kinetic energy on Ba and 17% on S. Under 40 cm⁻¹ the fit can be off by tens of cm⁻¹, and can hide a weak instability. A mode can be low because its atoms are heavy, so these shares needn't show which atom is held most loosely.", "At 600 K its phonons are strongly damped. Heat then also shifts their frequencies, which is left out, and can change the value by a third or more.", "A separate calculation of its harmonic spectrum, by frozen waves, found no imaginary mode at its own wavevectors.", "The remaining notes are on the crystal's structure and ground state.", "Without a U, the gap in r²SCAN of a compound with moments on an open d shell can be several times too narrow."]}, "run_times": {"this_property": ["Drawing of randomly displaced supercells: 2 s on 4 vCPUs (AMD EPYC).", "r²SCAN single point, 40 runs (spin-polarised): from 21 s (120 atoms, 3 k-points) to 7.2 min (200 atoms, 2×2×2 k-mesh) on 16 vCPUs, summing to 47 min.", "PBEsol+U single point, 2 runs (40 atoms, spin-polarised): 11 s (12 k-points) and 22 s (54 k-points) on 16 vCPUs (AMD EPYC).", "PBEsol+U relaxation (40 atoms, 12 k-points, spin-polarised, 6 steps): 24 s on 16 vCPUs (AMD EPYC).", "PBEsol+U single point with band energies, 4 runs (40 atoms, 54 k-points, spin-polarised): from 24 s (bands at 15 k-points) to 81 s (bands at 59 k-points) on 16 vCPUs (AMD EPYC), summing to 4.0 min.", "PBEsol+U DFPT permittivity and Born charges with their ground state (40 atoms, 20 k-points, further k-points of its own for the field's response, spin-polarised): 2.0 min on 16 vCPUs (AMD EPYC).", "phono3py and FourPhonon, phonon Boltzmann transport with three-phonon scattering and randomly sampled four-phonon processes, after a fit of force constants to given forces (20 atoms, 350 three-phonon q-points): 5.6 min on 16 vCPUs (AMD EPYC).", "Together these used 16 vCPU-hours."]}}